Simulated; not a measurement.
{"formula": "Ta2O3(SeO3)2", "space_group": "P2_1/c", "property": "spin–orbit splittings at the band edges", "method": {"name": "r²SCAN with spin–orbit coupling", "program": "dft", "known_error": "In our tests on 11 semiconductors with no atom heavier than tellurium, r²SCAN's split-off energies were typically 5% under the measured ones (in Carrier and Wei, arXiv:cond-mat/0403409), while its gaps are usually too narrow, and its spin splittings have had only one test against measurement (Sakano et al., arXiv:1205.3005)."}, "notes": ["The bands, and so the gap, were made self-consistent with spin–orbit coupling, with no atom moved.", "The crystal has an inversion, which with time reversal keeps every level twofold, so no band's spins are split.", "Coordinates of k are in the reciprocal axes of the conventional cell.", "The remaining notes are on the crystal's structure and ground state.", "In a wide-gap oxide of Ti, V, Nb, Ta, Mo or W, the gap in r²SCAN is typically 0 to 15% below the measured edge of absorption, by our tests."], "structure": {"cell": {"a": 7.194, "b": 7.455, "c": 14.436, "beta": 103.2}, "sites": [["Ta", "4e", 0.0529, 0.2032, 0.9317], ["Ta", "4e", 0.3712, 0.0035, 0.6011], ["Se", "4e", 0.1443, 0.6169, 0.8114], ["Se", "4e", 0.443, 0.0674, 0.8367], ["O", "2a", 0, 0, 0], ["O", "2d", 0.5, 0, 0.5], ["O", "4e", 0.0952, 0.5863, 0.6916], ["O", "4e", 0.1201, 0.0972, 0.3474], ["O", "4e", 0.1667, 0.6631, 0.0552], ["O", "4e", 0.2175, 0.1989, 0.5433], ["O", "4e", 0.2842, 0.0601, 0.9066], ["O", "4e", 0.2914, 0.0481, 0.726], ["O", "4e", 0.3861, 0.6433, 0.8283], ["O", "4e", 0.4833, 0.21, 0.3338]], "relaxed_in": "r²SCAN", "starting_structure": "a guess, made by putting other elements into another crystal's structure, and relaxing or resizing it with learned potentials"}, "values": {"r²SCAN_gap_without_the_coupling_eV": 3.68, "r²SCAN_gap_with_the_coupling_eV": 3.58, "valence_top_at": "near k = (0.08, 0.5, −0.33)", "conduction_bottom_at": "zone-boundary point k = (0.5, 0.5, −0.5)", "valence_spin_splitting_meV": 0, "valence_spin_splitting_coefficient_α_eV_Å": 0, "conduction_spin_splitting_meV": 0, "conduction_spin_splitting_coefficient_α_eV_Å": 0}, "ground_state": {"method": "r²SCAN", "program": "dft", "energy_above_hull_meV_per_atom": 0, "magnetic_order": "none"}, "notes_on_the_results": {"notes": ["Without the coupling, neither edge is a threefold level that lies clear of the other bands, so no split-off energy is given."]}, "run_times": {"this_property": ["r²SCAN+SOC single point with band energies (52 atoms, 18 k-points, with a search for the band edges over many further k-points): 47 s on 16 vCPUs (AMD EPYC)."]}}